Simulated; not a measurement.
{"material": "amorphous Sb₅₇Te₂₈Se₁₅", "family": "selector and phase-change alloys", "design": {"base": "Sb", "second": "Te", "second_percent": 28, "third": "Se", "third_percent": 15, "fourth": null, "fourth_percent": 0}, "nominal_atomic_percent": {"Sb": 57.0, "Se": 15.0, "Te": 28.0}, "method": "A learned potential (a NEP) cooled 6 melts of about 100 atoms (starting temperature 1200 K) at 0.7 to 6.3 K/ps, under 0.3 GPa, and another, PET-MAD, annealed them. r²SCAN+rVV10 then relaxed each glass's atoms and volume at 0 K. The melts were cooled under a load, which was chosen to bring six trial glasses near their measured densities. So fast a quench leaves more disorder than a real glass has, and the composition may really crystallise or unmix. The cells were relaxed in r²SCAN+rVV10 at one k-point, without spin, first by VASP and then more tightly by our DFT code, which moved a cell's atoms by up to 0.41 Å. The density, the neighbours, the spectrum and HSE06's levels are our DFT code's, of the cells as it left them. The moduli, the formation energy and any dielectric constant are VASP's, of the cells as VASP had left them. A cell counts as relaxed if no force is over 0.15 eV/Å. A learned potential proposes how the ions follow a strain or a field, and directions in which it slides are pinned. That can leave one cell's modulus a fifth too high. The moduli are Voigt's averages, an upper bound. Neighbours are counted within 0.4 Å of the sum of their covalent radii but not across four-membered rings, and their means are over the atoms. The mean bond length averages each kind of bond's median. The formation energy is from the elements' crystals and molecules, whose runs had their own cutoff and k-meshes, with no correction. The electrons' responses are plain r²SCAN's. The spectrum is our DFT code's, of independent electrons on a 2×2×2 mesh, with the empty bands raised by HSE06's shift. Tauc's line is fitted where α is 100,000 to 400,000 per cm. The index is at 1550 nm, from that spectrum alone. The index leaves out the defects' absorption, below the Tauc gap or under 0.25 eV in r²SCAN. A nearly gapless cell's index can be a fifth from the others'. The gap between a cell's HSE06 levels is left out where its gap at Γ in r²SCAN+rVV10 is under 0.25 eV, as such a cell may have a lower state with spin. In plain r²SCAN the mean gap of the cells whose HSE06 gaps are given is 0.45 eV at Γ, but 0.18 eV on the spectrum's mesh, so a gap at Γ can overstate a cell's band gap.", "check_against_measurements": {"summary": "Against measurements on chalcogenide films and glasses, this method's mean error, and its root-mean-square error in a change, were: density 3% low and 4% (32 cases, and 1 with no value); Young's modulus 14% low and 20% (32 cases); index 7% high and 11% (18 cases); dielectric constant κ 4% high and 24% (8 cases, and 2 with no value); Tauc gap 22% low and 29% (27 cases). Over amorphous materials of all sorts, they were 1% high and 2% for 50 bond lengths, and 1% high and 13% for 53 coordination numbers. Between like materials the Tauc gap did no better than predicting no change. There were too few cases to judge dielectric constant κ. No formation energy or thermal conductivity was compared. The check didn't have our DFT code's relaxation, spectra and levels, so the errors with those are untested.", "properties": {"density": {"bar": "met", "least_change_taken_as_resolved": "10%"}, "Young's modulus": {"bar": "missed, with an error in a change of 20%, against a bar of 13% and 44% for predicting no change", "least_change_taken_as_resolved": "22%"}, "refractive index": {"bar": "missed, with an error in a change of 11%, against a bar of 3.5% and 22% for predicting no change", "least_change_taken_as_resolved": "13%"}, "mean bond length": {"bar": "missed, with an error in a change of 2.7% among films, against a bar of 2% and 22% for predicting no change", "least_change_taken_as_resolved": "4%"}, "mean coordination number": {"bar": "missed, with an error in a change of 13% (15% among films), against a bar of 10% and 69% for predicting no change", "least_change_taken_as_resolved": "17%"}}, "failed": {"Tauc gap, between like materials": "an error in a change of 29%, against a bar of 9% and 24% for predicting no change"}}, "density_g_per_cm3": {"mean": 5.853, "standard_error": 0.034, "cells": 6}, "youngs_modulus_gpa": null, "refractive_index": {"mean": 5.08, "standard_error": 0.14, "cells": 6}, "tauc_gap_ev": {"mean": 0.447, "standard_error": 0.047, "cells": 6}, "mean_coordination": {"mean": 2.717, "standard_error": 0.042, "cells": 6}, "mean_bond_length_angstrom": {"mean": 2.834, "standard_error": 0.006, "cells": 6}, "formation_energy_ev_per_atom": {"mean": -0.002, "standard_error": 0.003, "cells": 6}, "reuss_lower_bound_on_youngs_modulus_gpa": null, "neighbours": {"Sb": {"Sb": {"number": 1.55, "median_distance_angstrom": 2.913}, "Se": {"number": 0.553, "median_distance_angstrom": 2.641}, "Te": {"number": 1.056, "median_distance_angstrom": 2.876}}, "Se": {"Sb": {"number": 2.1, "median_distance_angstrom": 2.641}}, "Te": {"Sb": {"number": 2.149, "median_distance_angstrom": 2.876}}}, "spectrum": {"note": "Near and below the gap it includes the defect states that so fast a quench leaves. There one cell's transition can dominate, and so coarse a mesh can exaggerate it. Points that those lowest transitions dominate are left out.", "photon_energy_ev": [0.9, 1.4, 1.9, 2.4, 2.9, 3.4], "epsilon_2": [10.235, 16.825, 21.388, 22.017, 20.547, 17.323]}, "each_cells_hse06_gap_between_levels_at_gamma_ev": [0.658, null, 0.471, 0.695, 0.601, 0.645], "hse06_shift_of_the_spectrum_ev": 0.218, "each_cells_refractive_index": [4.772, 4.981, 4.99, 5.694, 5.127, 4.895], "notes_on_the_results": {"why_null": "Values of youngs_modulus_gpa and reuss_lower_bound_on_youngs_modulus_gpa that aren't known to be sound are left out.", "remarks": ["4 of the 6 melts showed Bragg peaks at first, and ended amorphous only when cooled again, faster.", "Cell 1 gave no response to a field. The electrons didn't reach self-consistency.", "Cell 2 gave no response to a field. As VASP had left it, its gap in r²SCAN is under 0.25 eV, which is too narrow for a finite field.", "Cell 3 gave no response to a field. As VASP had left it, its gap in r²SCAN is under 0.25 eV, which is too narrow for a finite field.", "Cell 4 gave no response to a field. The electrons didn't reach self-consistency.", "HSE06's highest filled and lowest empty levels at Γ may be a defect's.", "HSE06's shift is how much further apart it puts the six levels on each side of the gap, on average, than r²SCAN does.", "Tauc's line is fitted to the cells' mean r²SCAN spectrum of independent electrons, raised by HSE06's shift, where α is 100,000 to 400,000 cm⁻¹.", "The cells that have a spectrum have a mean density of 5.853 g/cm³.", "These cells' mean spectrum absorbs at the index's wavelength (α is about 80,000 cm⁻¹), so that figure is the real part."]}, "run_times": ["melt and quench on a learned NEP in LAMMPS, and an anneal on PET-MAD-S 1.6, 6 runs (99 to 101 atoms): 1,009 to 1,516 s each on 4 vCPUs (AMD EPYC).", "r²SCAN+rVV10 relaxation in our DFT code, 6 runs (99 to 101 atoms): 123 to 148 s each on 8 vCPUs (AMD EPYC).", "r²SCAN optical spectrum and HSE06 levels in our DFT code, 6 runs (99 to 101 atoms): 142 to 240 s each on 16 vCPUs (AMD EPYC)."]}